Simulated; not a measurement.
{"conductor": "NiAl (CsCl type)", "boundary": "Σ35 (513)[11-2] symmetric tilt boundary", "disorientation_deg": 34.0, "series": ["The resistance of grain boundaries in NiAl (CsCl type): symmetric tilt about [11-2]", "The resistance of the Σ35 (513)[11-2] symmetric tilt boundary in cubic conductors"], "method": "Landauer transmission at zero bias between two semi-infinite perfect crystals, from plane-wave PAW DFT in our DFT code, in r²SCAN, PBEsol and LAK (the meta-GGA of Lebeda, Aschebrock and Kümmel), all on one structure. The junction's potential comes from a slab of 198 atoms, with about 15 Å or more of each crystal, k-points that span 38 Å or more, a Gaussian smearing of 0.1 eV and no search for lower electronic states. The program then solved that slab again with Fermi–Dirac occupations at 300 K, on k-points that it chose for an error of 1% in the resistance (324 inequivalent ones in r²SCAN, where the table of runs counts the first run's). Each crystal's potential comes from a bulk run of its own. The plane waves fade out smoothly around 480 eV in r²SCAN, 360 eV in PBEsol and 570 eV in LAK. The conductance per area, G, is averaged over the electrons' energies at 300 K, with the atoms at rest, and is summed over 459 inequivalent k-points in r²SCAN, which the program refined. With G₁ and G₂ the perfect crystals' ballistic conductances, the specific resistance is 1/G − (1/G₁ + 1/G₂)/2, a formula that takes the arriving electrons' directions to be randomised. 1 fΩ m² is 10⁻¹⁵ Ω m².", "structure_found_by": "The clean boundary is flat, ordered and at 0 K. 2,664 trials on interatomic potentials, ranked by the learned potential PET-MAD, proposed its forms, at the crystal's own composition. r²SCAN relaxed the best in a periodic bicrystal, whose boundaries are about 12 Å apart, and this is the lowest that ended soundly, or the simplest that ties with it. It was then set between two perfect crystals at r²SCAN's lattice, which were held at the offset of that bicrystal's grains, and r²SCAN relaxed the 18 Å between them again, in a slab with about 7 Å or more of each.", "tests": "On 15 ordered grain boundaries in 11 conductors, 25 Å of each crystal in the slab changed the resistance by at most 0.5%. Relaxing a region about 10 Å thicker around each of those boundaries changed its resistance by at most 2%. As a second code, SIESTA with TBtrans repeated 200 of our smaller ordered boundaries in PBEsol, on the same structures and by the same formula. Of those, 95 had a guest, and 183 were drawn at random. It gave no result on 2 more. Our DFT code's whole resistance differed from SIESTA's by a median 1.3%, and by at most 20%.", "lab_check": "We found no usable measurement of the resistance of a boundary or fault in such a compound. On elemental metals' clean boundaries this method missed its lab check, as in earlier studies, since real polycrystals resisted up to several times as much.", "results": {"r²SCAN": {"specific_resistance_fOhm_m2": 0.744, "conductance_per_fOhm_m2": 0.5834, "perfect_crystal's_ballistic_conductance_per_fOhm_m2": 1.03, "percent_of_channels_reflected": 43.4, "program's_estimate_of_the_k_sum's_error_in_the_conductance_percent": 0.7}, "PBEsol": {"specific_resistance_fOhm_m2": 0.715, "conductance_per_fOhm_m2": 0.5948, "perfect_crystal's_ballistic_conductance_per_fOhm_m2": 1.03, "percent_of_channels_reflected": 42.5, "program's_estimate_of_the_k_sum's_error_in_the_conductance_percent": 0.7}, "LAK": {"specific_resistance_fOhm_m2": 0.786, "conductance_per_fOhm_m2": 0.5688, "perfect_crystal's_ballistic_conductance_per_fOhm_m2": 1.03, "percent_of_channels_reflected": 44.7, "program's_estimate_of_the_k_sum's_error_in_the_conductance_percent": 0.6}}, "range_across_methods_as_percent_of_their_mean": 9.6, "resistivity_that_one_such_boundary_across_a_line_every_10_nm_would_add_uOhm_cm": {"r²SCAN": 7.44, "PBEsol": 7.15, "LAK": 7.86}, "copper_calculated_likewise": {"boundary": "Σ5 (210)[001] symmetric tilt boundary", "specific_resistance_fOhm_m2": {"r²SCAN": 0.142, "PBEsol": 0.14, "LAK": 0.146}, "this_boundary's_over_that": {"r²SCAN": 5.2, "PBEsol": 5.1, "LAK": 5.4}}, "the_boundary": {"about": "In r²SCAN, for the clean boundary in the periodic bicrystal. A bond joins unlike atoms within 3.1 Å. An atom is disturbed if its neighbours lie, as a root mean square, over a tenth of the shortest bond from their places in either grain.", "lattice_constants_A": [2.864, 2.864, 2.864], "energy_J_m2": 1.326, "excess_volume_A3_per_A2": 0.38, "repeat's_area_A2": 48.5, "the_boundary's_plane_is": "no mirror or glide plane", "disturbed_atoms_per_nm2": 53.6, "net_bonds_missing_per_nm2": 18.5, "shortest_distances_A": {"bicrystal": {"Al–Al": 2.62, "Al–Ni": 2.27, "Ni–Ni": 2.38}, "bulk": {"Al–Al": 2.86, "Al–Ni": 2.48, "Ni–Ni": 2.86}}}, "its_electrons": {"method": "r²SCAN", "percent_reflected_at_0.15_eV_below_the_Fermi_level_at_it_and_0.15_eV_above": [45, 43, 43]}, "structure": {"repeat_in_the_plane_A": [[7.0148, 0.0, 0.0], [-1.1691, 6.9166, 0.0]], "lower_crystal": {"fills_the_heights_below_A": 3.285, "vectors_A": [[7.0148, 0.0, 0.0], [-1.1691, 6.9166, 0.0], [1.1691, 2.569, 0.4841]], "atoms_A": [["Ni", 4.239, 4.605, 4.133], ["Al", 4.239, 5.791, 6.311]]}, "atoms_between_A": [["Al", 1.908, 4.208, 3.413], ["Ni", 3.066, 2.031, 3.649], ["Al", 3.074, 6.767, 3.887], ["Ni", 4.26, 4.596, 4.145], ["Al", 5.418, 2.423, 4.372], ["Ni", 6.588, 0.247, 4.601], ["Al", -0.417, 4.999, 4.867], ["Ni", 0.748, 2.823, 5.11], ["Al", 1.909, 0.646, 5.357], ["Ni", 1.924, 5.386, 5.604], ["Al", 3.077, 3.206, 5.83], ["Ni", 4.252, 1.024, 6.045], ["Al", 4.263, 5.784, 6.318], ["Ni", 5.444, 3.601, 6.547], ["Al", 6.594, 1.416, 6.77], ["Ni", -0.418, 6.184, 7.067], ["Al", 0.741, 4.022, 7.309], ["Ni", 1.884, 1.824, 7.581], ["Al", 1.917, 6.575, 7.771], ["Ni", 3.078, 4.405, 7.993], ["Al", 4.243, 2.213, 8.185], ["Ni", 5.454, 0.059, 8.52], ["Al", 5.432, 4.785, 8.715], ["Ni", 6.54, 2.563, 8.914], ["Al", 0.772, 0.469, 9.306], ["Ni", 0.74, 5.282, 9.566], ["Al", 1.858, 3.07, 9.695], ["Ni", 3.133, 0.912, 9.877], ["Al", 3.077, 5.573, 10.145], ["Ni", 4.238, 3.335, 10.321], ["Al", 5.593, 1.191, 10.784], ["Ni", 5.457, 5.865, 10.873], ["Al", -0.42, 3.691, 11.034], ["Al", 2.817, 2.16, 11.991], ["Ni", 1.743, 4.428, 11.993], ["Ni", 3.987, 0.023, 12.065], ["Al", 0.377, 6.568, 12.259], ["Al", 4.142, 4.556, 12.442], ["Ni", 0.481, 2.041, 12.693], ["Ni", -0.669, 4.346, 13.202], ["Ni", 5.082, 6.67, 13.238], ["Al", 5.141, 1.929, 13.449], ["Al", 2.717, 5.983, 14.117], ["Ni", 2.758, 1.221, 14.18], ["Al", 1.597, 3.499, 14.317], ["Ni", 0.447, 5.725, 14.797], ["Al", 0.449, 0.94, 14.917], ["Ni", 6.324, 3.082, 15.269], ["Al", 5.099, 5.237, 15.277], ["Ni", 5.12, 0.567, 15.606], ["Al", 3.933, 2.718, 15.831], ["Ni", 2.77, 4.844, 16.196], ["Al", 2.78, 0.145, 16.413], ["Ni", 1.628, 2.331, 16.556], ["Al", 0.44, 4.483, 16.887], ["Ni", -0.746, 6.643, 17.092], ["Al", 6.296, 1.908, 17.355], ["Ni", 5.098, 4.093, 17.532], ["Al", 3.955, 6.266, 17.808], ["Ni", 3.949, 1.52, 18.04], ["Al", 2.78, 3.671, 18.329], ["Ni", 1.63, 5.852, 18.561], ["Al", 1.613, 1.126, 18.777], ["Ni", 0.436, 3.294, 19.058], ["Al", -0.734, 5.464, 19.268], ["Ni", 6.297, 0.723, 19.509], ["Al", 5.112, 2.903, 19.746], ["Ni", 3.951, 5.078, 20.001], ["Al", 3.954, 0.339, 20.238], ["Ni", 2.776, 2.503, 20.502], ["Al", 1.609, 4.678, 20.735], ["Ni", 0.447, 6.852, 20.955], ["Al", 0.437, 2.108, 21.214], ["Ni", -0.739, 4.288, 21.454]], "upper_crystal": {"fills_the_heights_above_A": 21.575, "vectors_A": [[-7.0148, 0.0, 0.0], [1.1691, -6.9166, 0.0], [-1.1691, -2.569, 0.4841]], "atoms_A": [["Ni", 1.607, 2.312, 16.613], ["Al", 1.607, 1.126, 18.791]]}}, "run_times": ["r²SCAN relaxation between two leads, in our DFT code (132 atoms): 15 s on one H200.", "r²SCAN transmission in our DFT code (198 atoms): 1,842 s on one H200.", "PBEsol transmission in our DFT code (198 atoms): 490 s on one H200.", "LAK transmission in our DFT code (198 atoms): 2,789 s on one H200."]}